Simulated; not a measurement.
{"formula": "Rh2CoSb", "space_group": "I4/mmm", "property": "a calculation that gave no result", "of": {"calculation": "a search for hops in a learned potential", "settings": {"ion": "Rh", "by": "vacancy"}}, "method": {"name": "a search for hops in a learned potential, for the crystal as relaxed in r²SCAN", "program": "UPET 0.3.1, and the DFT code"}, "notes": ["The remaining notes are on the crystal's structure and ground state.", "r²SCAN puts the magnetic metals Cr, Fe and Co too low in energy beside many of their compounds, so one that has been made can seem unstable, most of all where that element is among its competing phases.", "r²SCAN can give a metal moments that are too large, or that the real one lacks, and can choose the wrong order."], "structure": {"cell": {"a": 4.026, "c": 7.189}, "sites": [["Rh", "4d", 0, 0.5, 0.25], ["Co", "2a", 0, 0, 0], ["Sb", "2b", 0, 0, 0.5]], "relaxed_in": "r²SCAN", "starting_structure": "a calculated one from the Materials Cloud three-dimensional crystals database, as copied in the data set Massive Atomic Diversity"}, "ground_state": {"method": "r²SCAN", "program": "dft", "energy_above_hull_meV_per_atom": 46, "magnetic_order": "ferromagnetic"}, "notes_on_the_results": {"notes": ["No barrier is given for Rh by vacancies in all three directions, since the lowest path that was found between Rh's own sites needs a hop of 3.59 Å, while Co's lie 2.70 Å from them, so that a cycle of jumps through those, which isn't tried, may be lower. So DFT had no sound path to calculate. The search ran in the learned potential PET-OMat, in a supercell of 64 atoms that repeats every 10.8 Å, with the crystal's lattice held. The vacancy and its saddles were then relaxed again in a cell of 256 atoms (16.1 Å), whose energies are given. In PET-OMat the perfect supercell is slightly unstable: relaxed from small random shifts, its atoms end up to 0.22 Å from their sites, and its energy falls by 4.6 meV per atom, or 0.29 eV in all. The hops are those of the distorted supercell, with one of each kind standing for the rest. Energies are counted from the vacancy's lowest form. The lowest hops are one of 2.85 Å along ⟨110⟩, with its saddle at 1.82 eV; one of 3.59 Å along c, at 2.76 eV. Of 4 candidate hops, 2 were followed to a saddle. As the potential relaxes them, without DFT, the hops that it followed to a saddle cross the crystal in all three directions at 2.76 eV, which fails a check and may be far off. That figure doesn't count as a value. Every barrier, place, length and energy here, but the perfect crystal's, comes from structures that the learned potential relaxed and DFT didn't. In the supercell the potential has 1.66 eV for the saddle that limits its own easiest path, and on the same structures, with no atom moved, a second potential, MACE-MPA-0, has 1.63 eV."]}, "run_times": {"this_calculation": ["The learned potential PET-OMat, relaxations and nudged elastic bands for a vacancy's hops, then single points of the smaller cell in MACE-MPA-0 (63 atoms, at least 2 paths, minima and saddles relaxed again with 255 atoms): 2.4 min on 16 vCPUs (AMD EPYC)."]}}